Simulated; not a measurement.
{"material": "Bi7Cu4S12", "space_group": "C2/m (12)", "method": "Plane-wave PAW DFT in our DFT code, on a perfect, fully ordered crystal, which may really be disordered, or stable only at another pressure or temperature. The main method, r²SCAN, relaxed it at 0 K within its space group, and searched its primitive cell for a lower electronic or magnetic state. Its Fermi surface is in r²SCAN, PBEsol, LAK (the meta-GGA of Lebeda, Aschebrock and Kümmel), HSE06 and r²SCAN with spin–orbit coupling, all from that structure and any moments, with no further search. Spin–orbit coupling is left out unless it's named. The interpolated bands were cut into sheets at a row of energies, for a thermal mean at 295 K, and Chambers's formula was summed over the electrons' semiclassical orbits on them, without magnetic breakdown. Except in any section on phonons, the scattering isn't calculated. Every state is assumed to have either the same mean free path λ or the same relaxation time, whose size then cancels from the weak-field Hall coefficient. In r²SCAN with spin–orbit coupling the sheets are the program's coarser ones, since the run with the usual ones failed. The Hall tensors for assumed scattering in r²SCAN, PBEsol, LAK, HSE06 and r²SCAN with spin–orbit coupling, at 295 and 0 K, and any bands' parts of them, come instead from further runs, in which our own code summed the weak-field limit of Chambers's formula over the sheets' triangles, with no orbits. Those sheets were cut at the usual accuracy.", "definitions": "The Hall tensor R is that of E = (R B) × J, and is negative for electrons. Its mean is a third of its trace. The Hall density is 1/|eR|, from that mean, and counts the carriers only for a single round pocket. ρλ is the resistivity times an equal path, and its mean is that of the mean conductivity. The Hall mobility is the size of the mean R over the mean resistivity, so in an anisotropic metal it mixes directions. It's left out where the anisotropy is extreme, or puts it above the mobility for every choice of axes. The ballistic conductance is per area of the named plane. x lies along a, y in the plane of a and b, and z at right angles to both.", "tests": "Our tests, as shares of a Hall tensor's largest component (or of 0.5e-10 m³/C, if that is more), for assumed scattering: in the main method, finer meshes and sheets moved about 4,000 metals' tensors at 0 K by a median 0.3%, about one in 100 by over 10%, and the worst by 56%. Our own sum over the triangles stands in for the orbits where the usual sheets failed, where ρλ differs over tenfold between directions, or where the tensors at 0 and 295 K lie very far apart. In PBEsol, VASP with BoltzTraP2 repeated 131 cells of up to 8 atoms within a median 2.5% for equal paths and 5% for equal times, though a tenth were over about 20% off, and the worst 73%. The finer settings moved the mean transverse magnetoresistance at 100 T nm by a median 0.3% of itself and up to 20%, where it's over 0.001%. HSE06's k-mesh is twice as coarse as the others', and neither it nor the phonons' meshes were tested.", "lab_check": "Our Hall coefficients missed their lab check, which was fixed beforehand for equal paths. In 15 nonmagnetic compounds at room temperature, two of them silicides and none an aluminide, the main method's differed from the measured ones by a median 59%, with one sign wrong, and 5 of 14 elements' signs were wrong too. For equal times the compounds' differed by 57%, with no sign wrong. With the phonons' own scattering they differed by 39%, with no sign wrong, in the 14 that gave a value. Most of the measurements are of films or were read off figures, and three doubtful ones were left out. Other studies of three of our worst misses, which we looked for only afterwards, differ from those used by up to tenfold and lie nearer to ours, so these figures may overstate our errors up to twofold.", "doubts": ["Some of these results are doubtful; see the notes after them."], "with_the_phonons'_scattering": "Its phonons weren't calculated, so its stability is unchecked too.", "Hall_coefficient_at_295_K_for_assumed_scattering_1e-10_m3_C": {"r²SCAN": {"equal_mean_free_paths": {"xx": -201.0, "xz": 62.6, "yy": -5.74, "zx": -1.44, "zz": -19.3, "mean": -75.5}, "equal_relaxation_times": {"xx": -193.0, "xz": 87.7, "yy": 12.3, "zx": -0.778, "zz": 4.28, "mean": -58.8}}, "PBEsol": {"equal_mean_free_paths": {"xx": -137.0, "xz": 16.2, "yy": -3.55, "zx": -3.02, "zz": -17.1, "mean": -52.7}, "equal_relaxation_times": {"xx": -140.0, "xz": 47.3, "yy": 8.93, "zx": -1.08, "zz": 3.27, "mean": -42.8}}, "LAK": {"equal_mean_free_paths": {"xx": -307.0, "xz": 120.0, "yy": -10.0, "zx": -0.476, "zz": -21.2, "mean": -113.0}, "equal_relaxation_times": {"xx": -247.0, "xz": 125.0, "yy": 19.2, "zx": -0.64, "zz": 3.81, "mean": -74.7}}, "HSE06": {"equal_mean_free_paths": {"xx": -260.0, "xz": 101.0, "yy": -4.79, "zx": -0.705, "zz": -19.8, "mean": -95.0}, "equal_relaxation_times": {"xx": -231.0, "xz": 121.0, "yy": 14.4, "zx": -0.394, "zz": 3.95, "mean": -70.8}}, "r²SCAN with spin–orbit coupling": {"equal_mean_free_paths": {"xx": -113.0, "xz": 55.4, "yy": -21.7, "zx": 2.27, "zz": -14.5, "mean": -49.9}, "equal_relaxation_times": {"xx": -53.4, "xz": 31.9, "yy": -10.1, "zx": 0.937, "zz": -0.944, "mean": -21.5}}}, "its_mean_for_equal_paths": {"sign": "All 5 methods with a value have it negative, though they share that assumption.", "range_across_methods_1e-10_m3_C": 63.1, "as_percent_of_their_mean_size": 82.0}, "from_that_mean": {"r²SCAN": {"sign": "as of electrons", "Hall_density_1e22_per_cm3": 0.0827, "Hall_density_per_atom": 0.0193, "Hall_mobility_for_each_nm_of_path_cm2_V_s": 9.51}, "PBEsol": {"sign": "as of electrons", "Hall_density_1e22_per_cm3": 0.118, "Hall_density_per_atom": 0.0276, "Hall_mobility_for_each_nm_of_path_cm2_V_s": 7.23}, "LAK": {"sign": "as of electrons", "Hall_density_1e22_per_cm3": 0.0554, "Hall_density_per_atom": 0.0129, "Hall_mobility_for_each_nm_of_path_cm2_V_s": 12.8}, "HSE06": {"sign": "as of electrons", "Hall_density_1e22_per_cm3": 0.0657, "Hall_density_per_atom": 0.0153, "Hall_mobility_for_each_nm_of_path_cm2_V_s": 11.3}, "r²SCAN with spin–orbit coupling": {"sign": "as of electrons", "Hall_density_1e22_per_cm3": 0.125, "Hall_density_per_atom": 0.0291, "Hall_mobility_for_each_nm_of_path_cm2_V_s": 5.31}}, "by_band_in_r²SCAN_for_equal_paths": {"about": "The bands near the Fermi level, upwards in energy, but for those with next to no part. Two that a screw axis sticks together on a face of the zone count as one.", "bands": [{"percent_of_the_conductivity": 79.6, "part_of_the_mean_Hall_coefficient_1e-10_m3_C": -19.7}, {"percent_of_the_conductivity": 17.4, "part_of_the_mean_Hall_coefficient_1e-10_m3_C": -43.5}, {"percent_of_the_conductivity": 3.0, "part_of_the_mean_Hall_coefficient_1e-10_m3_C": -12.3}]}, "magnetoresistance": {"about": "The rise of the resistivity in a field, in % and to no finer than 0.001, for equal paths. It depends only on the field times the path. A mean is over fields and currents along x, y and z. These values have no lab check.", "transverse_mean": {"r²SCAN": {"100 T nm": 1.5, "1000 T nm": 50.0}, "PBEsol": {"100 T nm": 1.8, "1000 T nm": 55.0}, "LAK": {"100 T nm": 1.4, "1000 T nm": 55.0}, "HSE06": {"100 T nm": 1.3, "1000 T nm": 51.0}, "r²SCAN with spin–orbit coupling": {"100 T nm": 1.5, "1000 T nm": 65.0}}, "longitudinal_mean": {"r²SCAN": {"100 T nm": 0.72, "1000 T nm": 16.0}, "PBEsol": {"100 T nm": 0.92, "1000 T nm": 20.0}, "LAK": {"100 T nm": 0.71, "1000 T nm": 17.0}, "HSE06": {"100 T nm": 0.68, "1000 T nm": 15.0}, "r²SCAN with spin–orbit coupling": {"100 T nm": 0.86, "1000 T nm": 23.0}}, "in_r²SCAN_at_100_T_nm": {"field along x": {"current along x": 0.15, "current along y": 0.58, "current along z": 2.6}, "field along y": {"current along x": 0.52, "current along y": 0.19, "current along z": 2.0}, "field along z": {"current along x": 0.98, "current along y": 2.0, "current along z": 1.8}}}, "Fermi_surface": {"r²SCAN": {"rho_lambda_1e-16_ohm_m2": {"xx": 41.5, "xz": -17.4, "yy": 93.8, "zx": -17.4, "zz": 394.0, "mean": 79.4}, "mean_speed_1e5_m_s": 5.04, "ballistic_conductance_1e15_S_m2": {"(001)": 0.0303, "(100)": 0.137, "(010)": 0.0742, "(110)": 0.0837, "(101)": 0.0922, "(011)": 0.0721, "(111)": 0.0808}}, "PBEsol": {"rho_lambda_1e-16_ohm_m2": {"xx": 42.1, "xz": -13.6, "yy": 72.5, "zx": -13.6, "zz": 314.0, "mean": 72.9}, "mean_speed_1e5_m_s": 4.86, "ballistic_conductance_1e15_S_m2": {"(001)": 0.0375, "(100)": 0.139, "(010)": 0.0925, "(110)": 0.101, "(101)": 0.0963, "(011)": 0.0898, "(111)": 0.097}}, "LAK": {"rho_lambda_1e-16_ohm_m2": {"xx": 41.2, "xz": -18.2, "yy": 127.0, "zx": -18.2, "zz": 587.0, "mean": 87.7}, "mean_speed_1e5_m_s": 5.1, "ballistic_conductance_1e15_S_m2": {"(001)": 0.0222, "(100)": 0.133, "(010)": 0.0572, "(110)": 0.0679, "(101)": 0.0846, "(011)": 0.0556, "(111)": 0.0656}}, "HSE06": {"rho_lambda_1e-16_ohm_m2": {"xx": 41.5, "xz": -18.9, "yy": 111.0, "zx": -18.9, "zz": 481.0, "mean": 84.2}, "mean_speed_1e5_m_s": 5.9, "ballistic_conductance_1e15_S_m2": {"(001)": 0.0242, "(100)": 0.134, "(010)": 0.0643, "(110)": 0.0738, "(101)": 0.0881, "(011)": 0.0625, "(111)": 0.0714}}, "r²SCAN with spin–orbit coupling": {"rho_lambda_1e-16_ohm_m2": {"xx": 53.0, "xz": -17.8, "yy": 91.6, "zx": -17.8, "zz": 520.0, "mean": 93.9}, "mean_speed_1e5_m_s": 3.34, "ballistic_conductance_1e15_S_m2": {"(001)": 0.0271, "(100)": 0.11, "(010)": 0.0772, "(110)": 0.079, "(101)": 0.0734, "(011)": 0.0748, "(111)": 0.076}}}, "at_0_K": {"Hall_coefficient_1e-10_m3_C": {"r²SCAN": {"equal_mean_free_paths": {"xx": -198.0, "xz": 66.9, "yy": -7.05, "zx": -1.11, "zz": -23.5, "mean": -76.2}, "equal_relaxation_times": {"xx": -197.0, "xz": 93.3, "yy": 11.8, "zx": -0.718, "zz": 4.28, "mean": -60.4}}, "PBEsol": {"equal_mean_free_paths": {"xx": -133.0, "xz": 3.44, "yy": -0.751, "zx": -4.37, "zz": -21.0, "mean": -51.6}, "equal_relaxation_times": {"xx": -139.0, "xz": 45.1, "yy": 9.84, "zx": -1.29, "zz": 2.89, "mean": -42.0}}, "LAK": {"equal_mean_free_paths": {"xx": -316.0, "xz": 123.0, "yy": -8.51, "zx": -1.04, "zz": -25.2, "mean": -117.0}, "equal_relaxation_times": {"xx": -257.0, "xz": 143.0, "yy": 20.4, "zx": -0.488, "zz": 4.99, "mean": -77.2}}, "HSE06": {"equal_mean_free_paths": {"xx": -258.0, "xz": 107.0, "yy": -3.22, "zx": -0.482, "zz": -24.1, "mean": -95.0}, "equal_relaxation_times": {"xx": -235.0, "xz": 129.0, "yy": 16.1, "zx": -0.339, "zz": 4.7, "mean": -71.6}}, "r²SCAN with spin–orbit coupling": {"equal_mean_free_paths": {"xx": -124.0, "xz": 90.7, "yy": -25.0, "zx": 4.2, "zz": -18.1, "mean": -55.7}, "equal_relaxation_times": {"xx": -60.8, "xz": 55.3, "yy": -11.2, "zx": 1.81, "zz": -3.01, "mean": -25.0}}}, "largest_change_of_a_component_with_finer_meshes_and_sheets_in_r²SCAN": {"equal_mean_free_paths": {"1e-10_m3_C": 0.27, "percent_of_the_largest_component": 0.1}, "equal_relaxation_times": {"1e-10_m3_C": 0.18, "percent_of_the_largest_component": 0.1}}}, "copper_calculated_likewise": {"Hall_coefficient_at_295_K_1e-10_m3_C": {"with_the_phonons'_scattering": {"r²SCAN": -0.399, "PBEsol": -0.389, "RPBE": -0.477}, "equal_mean_free_paths": {"r²SCAN": -0.357, "PBEsol": -0.358, "LAK": -0.35, "HSE06": -0.375}, "equal_relaxation_times": {"r²SCAN": -0.452, "PBEsol": -0.453, "LAK": -0.444, "HSE06": -0.472}}, "transverse_magnetoresistance_at_100_T_nm_percent": {"r²SCAN": 0.027, "PBEsol": 0.027, "LAK": 0.027, "HSE06": 0.028}}, "structure_in_r²SCAN": {"conventional_cell": {"lengths_A": [18.4932, 3.9243, 15.1249], "angles_deg": [90.0, 102.49, 90.0]}, "primitive_vectors_A": [[9.2466, -1.9621, 0.0], [9.2466, 1.9621, 0.0], [-3.2698, 0.0, 14.7672]], "fractional_sites": [["Bi", 0.0, 0.0, 0.0], ["Bi", 0.0093, 0.0093, 0.72], ["Bi", 0.9907, 0.9907, 0.28], ["Bi", 0.236, 0.236, 0.3706], ["Bi", 0.764, 0.764, 0.6294], ["Bi", 0.3283, 0.3283, 0.0889], ["Bi", 0.6717, 0.6717, 0.9111], ["Cu", 0.3343, 0.3343, 0.8587], ["Cu", 0.6657, 0.6657, 0.1413], ["Cu", 0.4087, 0.4087, 0.5083], ["Cu", 0.5913, 0.5913, 0.4917], ["S", 0.1576, 0.1576, 0.7827], ["S", 0.8424, 0.8424, 0.2173], ["S", 0.1609, 0.1609, 0.0619], ["S", 0.8391, 0.8391, 0.9381], ["S", 0.1602, 0.1602, 0.497], ["S", 0.8398, 0.8398, 0.503], ["S", 0.3498, 0.3498, 0.7171], ["S", 0.6502, 0.6502, 0.2829], ["S", 0.4749, 0.4749, 0.3922], ["S", 0.5251, 0.5251, 0.6078], ["S", 0.4796, 0.4796, 0.123], ["S", 0.5204, 0.5204, 0.877]]}, "notes_on_the_results": {"doubts": ["For a field along at least one axis, the Hall coefficient's sign depends on the scattering.", "In r²SCAN its ρλ differs 9.7-fold between directions, so a polycrystal's Hall coefficient can lie far from this mean."]}, "run_times": ["relaxation of the crystal in our DFT code, with no result as it ran out of memory: 1,436 s on 32 vCPUs (AMD EPYC 9755).", "r²SCAN relaxation of the crystal, with a search for lower electronic states, in our DFT code (23 atoms): 1,763 s on 60 vCPUs (Intel Xeon).", "r²SCAN Fermi sheets at 295 K, with their orbits in a magnetic field, in our DFT code (23 atoms): 175 s on 16 vCPUs (AMD EPYC).", "r²SCAN Fermi sheets at 0 K, with their orbits in a magnetic field, in our DFT code, 2 runs (23 atoms): 126 to 405 s each on 16 vCPUs (AMD EPYC).", "PBEsol Fermi sheets at 295 K, with their orbits in a magnetic field, in our DFT code (23 atoms): 148 s on 16 vCPUs (AMD EPYC).", "PBEsol Fermi sheets at 0 K, with their orbits in a magnetic field, in our DFT code (23 atoms): 288 s on 16 vCPUs (Intel Xeon).", "LAK Fermi sheets at 295 K, with their orbits in a magnetic field, in our DFT code (23 atoms): 201 s on 16 vCPUs (AMD EPYC).", "LAK Fermi sheets at 0 K, with their orbits in a magnetic field, in our DFT code (23 atoms): 170 s on 16 vCPUs (AMD EPYC).", "HSE06 Fermi sheets at 295 K, with their orbits in a magnetic field, in our DFT code (23 atoms): 1,761 s on 16 vCPUs (Intel Xeon).", "HSE06 Fermi sheets at 0 K, with their orbits in a magnetic field, in our DFT code (23 atoms): 1,620 s on 16 vCPUs (AMD EPYC 9755).", "r²SCAN with spin–orbit coupling Fermi sheets at 295 K, with their orbits in a magnetic field, in our DFT code, in which at least one calculation stopped for want of memory, 2 runs: 223 to 646 s each on 16 vCPUs (AMD EPYC, Intel Xeon).", "r²SCAN with spin–orbit coupling Fermi sheets at 295 K, with their orbits in a magnetic field, in our DFT code (23 atoms): 296 s on 32 vCPUs (AMD EPYC 9755).", "r²SCAN with spin–orbit coupling Fermi sheets at 0 K, with their orbits in a magnetic field, in our DFT code, in which at least one calculation stopped for want of memory: 575 s on 16 vCPUs (Intel Xeon).", "r²SCAN with spin–orbit coupling Fermi sheets at 0 K, with their orbits in a magnetic field, in our DFT code (23 atoms): 368 s on 32 vCPUs (AMD EPYC).", "r²SCAN Fermi sheets at 295 K, for the sum over their triangles, in our DFT code (23 atoms): 407 s on 16 vCPUs (AMD EPYC).", "PBEsol Fermi sheets at 295 K, for the sum over their triangles, in our DFT code (23 atoms): 529 s on 16 vCPUs (Intel Xeon).", "LAK Fermi sheets at 295 K, for the sum over their triangles, in our DFT code (23 atoms): 1,064 s on 16 vCPUs (Intel Xeon).", "HSE06 Fermi sheets at 295 K, for the sum over their triangles, in our DFT code (23 atoms): 2,794 s on 16 vCPUs (Intel Xeon).", "r²SCAN with spin–orbit coupling Fermi sheets at 295 K, for the sum over their triangles, in our DFT code, in which at least one calculation stopped for want of memory: 902 s on 16 vCPUs (Intel Xeon).", "r²SCAN with spin–orbit coupling Fermi sheets at 295 K, for the sum over their triangles, in our DFT code, in which at least one calculation stopped for want of memory: 501 s on 32 vCPUs (Intel Xeon).", "r²SCAN with spin–orbit coupling Fermi sheets at 295 K, for the sum over their triangles, in our DFT code (23 atoms): 856 s on 32 vCPUs (AMD EPYC).", "r²SCAN Fermi sheets at 0 K, for the sum over their triangles, in our DFT code (23 atoms): 326 s on 16 vCPUs (AMD EPYC)."]}